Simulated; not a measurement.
{"formula": "NaCr(CO3)(SO4)", "space_group": "P2_1", "property": "orbital make-up of the electronic states", "method": {"name": "r²SCAN+U (U = 1 eV on Cr), with Löwdin's projections of the states", "program": "our DFT code", "known_error": "In our tests on eleven compounds of Cr to Ni, VASP's U, which acts on other orbitals than our DFT code's, gave the d states 1 to 9 points more of the valence edge, in one made the lowest empty state another band's, and moved the d states' centre up by up to 0.4 eV and the anion's p down by up to 0.6 in the five where those were compared, while another choice of orbitals often changes a share by 10 to 60% of itself."}, "notes": ["Our DFT code projects the states on free atoms' orbitals, made orthogonal by Löwdin's method, and our own script averages over energy, so counts and shares are approximate.", "A shell's centre is the mean energy of the middle 80% of its filled states, over all its element's atoms, and its marks are the means around their 10% and 90% points. Its count includes its share of the bonds, so a formally empty shell has one too.", "What a shell has below the lowest energy that is counted, as in the 2s bands of N, O and F, is left out, so its count can be short.", "Energies are from the valence-band top, and states are counted down to −12 eV. A shell may have gaps between its marks, so its centre is a mean and needn't be a level. Weight in a distant band can pull a mark far out, and the centre too.", "The U lowers the filled states of the shell that it acts on and raises the empty ones, so these figures depend on its size.", "The shares of the highest filled and the lowest empty state are means over any states that are degenerate with them. Those within 0.3 eV can differ, since a flatter band nearby can outweigh that state.", "The rest of the states lies in shells that aren't named, such as most elements' outer s, or in no orbital, as between the atoms. Most metals' empty p shells aren't projected on, so their neighbours' counts and shares take in part of that weight.", "The remaining notes are on the crystal's structure and ground state.", "In our tests on oxides, the gap in r²SCAN with a U missed measured ones by 0.5 eV on average, and was about as often too wide as too narrow.", "r²SCAN+U can choose the wrong magnetic order, or give one to a crystal that really has none."], "values": {"filled_shells": {"Cr 3d": {"electrons_per_atom": 4.1, "centre_eV": -1.99, "lower_mark_eV": -6.3, "upper_mark_eV": -0.2}, "C 2p": {"electrons_per_atom": 1.4, "centre_eV": -5.54, "lower_mark_eV": -6.3, "upper_mark_eV": -4.0}, "S 3p": {"electrons_per_atom": 1.2, "centre_eV": -7.34, "lower_mark_eV": -8.1, "upper_mark_eV": -4.1}, "O 2p": {"electrons_per_atom": 4.8, "centre_eV": -3.55, "lower_mark_eV": -7.6, "upper_mark_eV": -0.9}}, "shares_within_0.3_eV_of_the_valence_band_top_percent": {"O 2p": 50, "Cr 3d": 46, "the rest": 3}, "shares_within_0.3_eV_of_the_conduction_band_bottom_percent": {"Cr 3d": 70, "O 2p": 16, "S 3p": 2, "the rest": 12}, "shares_of_the_highest_filled_state_percent": {"O 2p": 52, "Cr 3d": 46, "the rest": 2}, "shares_of_the_lowest_empty_state_percent": {"Cr 3d": 71, "O 2p": 12, "S 3p": 3, "the rest": 14}}, "structure": {"cell": {"a": 4.878, "b": 6.294, "c": 9.047, "beta": 92.25}, "sites": [["Na", "2a", 0.0269, 0, 0.3972], ["Cr", "2a", 0.254, 0.6009, 0.1646], ["C", "2a", 0.4179, 0.5922, 0.4152], ["S", "2a", 0.2873, 0.103, 0.0768], ["O", "2a", 0.1167, 0.1043, 0.9408], ["O", "2a", 0.1533, 0.6113, 0.3748], ["O", "2a", 0.2298, 0.2854, 0.1733], ["O", "2a", 0.2291, 0.9162, 0.1701], ["O", "2a", 0.4212, 0.6012, 0.9633], ["O", "2a", 0.43, 0.0958, 0.6998], ["O", "2a", 0.4988, 0.5706, 0.5451]], "relaxed_in": "r²SCAN+U (U = 1 eV on Cr)", "starting_structure": "a calculated one from the Alexandria database"}, "ground_state": {"method": "r²SCAN+U", "program": "our DFT code", "energy_above_hull_meV_per_atom": 66, "magnetic_order": "antiferromagnetic"}, "run_times": {"this_property": ["Our DFT code, r²SCAN+U single point with density of states (44 atoms, 48 k-points, 384-point k-mesh for the density of states, spin-polarised): 11 min on 16 vCPUs (Intel Xeon)."]}}